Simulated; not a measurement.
{"formula": "BaTi4O9", "space_group": "Pmmn", "property": "the electronic and static permittivities, Born charges and optical vibrations at Γ", "method": {"name": "the dielectric response, starting from the crystal as relaxed in r²SCAN+D3", "program": "our DFT code", "run_in": "r²SCAN+D3", "as_run": ["Our DFT code calculated the response to a field and the vibrations at Γ by perturbation theory in r²SCAN+D3, for the relaxed crystal. The k-mesh may be coarse for the vibrations. It wasn't refined further, since a small error in their forces would change the static permittivity by under 4%."], "by_quantity": ["birefringence: r²SCAN+D3, of the electrons alone, at long wavelengths; in size", "refractive index: r²SCAN+D3, of the electrons alone, at long wavelengths"], "in_general": "Perturbation theory gives the electronic permittivity and, except in most magnets, the Born charges. Where it can't take the ground state's functional, another stands in. Harmonic vibrations give the ions' part. Against measurements, r²SCAN's electronic permittivity was typically 5% off (HSE06's 2%), at worst 31% high or 66% low, and the top frequency 3%. Across 120 crystals, r²SCAN's static permittivity was typically 4% off below 20, and 21% above. Our DFT code gives the electrons' response and force constants. A repeat uses VASP. Our own scripts take slopes where runs give only forces or Berry phases, impose symmetry and sum rules, find the modes, and apply Gonze and Lee's formulas."}, "caution": "Some of these results are doubtful; see the notes after them.", "structure": {"origin_choice": 2, "cell": {"a": 3.778, "b": 14.518, "c": 6.3}, "sites": [["Ba", "2a", 0.25, 0.25, 0.2103], ["Ti", "4e", 0.25, 0.5379, 0.695], ["Ti", "4e", 0.25, 0.6286, 0.2484], ["O", "2b", 0.25, 0.75, 0.1582], ["O", "4e", 0.25, 0.0104, 0.3489], ["O", "4e", 0.25, 0.0998, 0.7588], ["O", "4e", 0.25, 0.595, 0.9391], ["O", "4e", 0.25, 0.6517, 0.5441]], "relaxed_in": "r²SCAN+D3", "starting_structure": "a calculated one from the Materials Project"}, "values": {"electronic_permittivity": 5.22, "static_permittivity": 43.2, "refractive_index": 2.284, "birefringence": 0.075, "lowest_optical_vibration_at_Γ_in_cm⁻¹": 51, "highest_vibration_at_Γ_without_the_longitudinal_shift_in_cm⁻¹": 891, "highest_vibration_at_Γ_with_the_longitudinal_shift_in_cm⁻¹": 959}, "notes_on_the_results": {"notes": ["Our DFT code calculated the response to a field and the vibrations at Γ by perturbation theory in r²SCAN+D3, for the relaxed crystal. The k-mesh may be coarse for the vibrations. It wasn't refined further, since a small error in their forces would change the static permittivity by under 4%.", "Electronic permittivity ε∞, with the ions held: 5.27 along a, 5.02 along b and 5.36 along c, with a mean of 5.22. Well below the gap and above the vibrations, the mean gives a refractive index of 2.284, and the birefringence is 0.075.", "Born charges in e, as means over directions, with their range over an element's sites: Ba +2.91, Ti +5.03 to +6.34, O −3.17 to −2.68.", "Static permittivity, with the ions free and the cell held: 52.6 along a, 35.4 along b and 41.6 along c, with a mean of 43.2. Of the 38.0 that the ions add to the mean, 5.19 comes from the vibration at 140 cm⁻¹ (kinetic energy 67% Ti and 33% O), 4.71 from that at 70 cm⁻¹ (69% Ba, 18% O and 13% Ti) and 4.63 from that at 274 cm⁻¹ (54% O and 46% Ti). The lowest vibration that adds 0.1 or more is at 57 cm⁻¹ (41% O, 41% Ti and 18% Ba), and adds 2.25. The polar vibrations' mean frequency, weighted by what each adds and taken over inverse squares, is 106 cm⁻¹.", "Optical vibrations at Γ, without the longitudinal shift, run from 51 to 891 cm⁻¹, and number 81. The lowest one's kinetic energy is 91% Ba, and the highest one's 89% O and 11% Ti. With the field that a long polar wave brings, the highest frequency in any direction is 959 cm⁻¹, and that vibration's kinetic energy is 80% O and 20% Ti."]}, "run_times": {"this_calculation": ["Our DFT code, r²SCAN+D3 DFPT Γ-point phonons, permittivity and Born charges with their ground state (28 atoms, 24 k-points, further k-points of its own for the field's response): 3.5 min on 16 vCPUs (Intel Xeon)."]}}